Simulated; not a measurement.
{"formula": "VPd2", "space_group": "Immm", "property": "magnetic ground state among collinear orders", "method": {"name": "r²SCAN", "program": "dft", "known_error": "On metals of V to Ni other than oxides and halides in our tests, it told rightly whether a magnet has a net moment or is an antiferromagnet in 82 of 96, made strong magnets' net moments 14% too large on average, and gave moments to 13 of 22 that have no magnetic order."}, "notes": ["The moments are spins alone, and a site's is that within a sphere whose radius is about 0.4 of its atom's shortest bond.", "r²SCAN can give a metal moments that are too large, or that the real one lacks, and can choose the wrong order.", "r²SCAN's large moments on V made several metals' volumes over 5% too large in our tests."], "caution": "Some of these results are doubtful; see the notes after them.", "structure": {"cell": {"a": 2.746, "b": 3.805, "c": 8.282}, "sites": [["V", "2a", 0, 0, 0], ["Pd", "4i", 0, 0, 0.3367]], "relaxed_in": "r²SCAN", "starting_structure": "a measured one from the Crystallography Open Database"}, "values": {"magnetic_order": "antiferromagnetic", "kind_of_order_is_decided_in_this_method": true, "net_moment_μB_per_formula_unit": 0.0, "site_moments_μB": {"V": [1.56, -1.56], "Pd": [0.07, -0.07]}, "list_of_orders": [{"order": "the ground state's order (spins opposed in all of the V–V pairs at 2.75 Å, all at 3.81 Å and half at 4.76 Å)", "energy_meV_per_magnetic_atom": -136}, {"order": "spins opposed in all of the V–V pairs at 2.75 Å, none at 3.81 Å and half at 4.76 Å", "energy_meV_per_magnetic_atom": -88}, {"order": "spins opposed in half of the V–V pairs at 2.75 Å, all at 3.81 Å and half at 4.76 Å", "energy_meV_per_magnetic_atom": -66}, {"order": "spins opposed in none of the V–V pairs at 2.75 Å, all at 3.81 Å and half at 4.76 Å", "energy_meV_per_magnetic_atom": -53}, {"order": "parallel spins (0.6 μB on V)", "energy_meV_per_magnetic_atom": 0}]}, "ground_state": {"method": "r²SCAN", "program": "dft", "energy_above_hull_meV_per_atom": 0}, "notes_on_the_results": {"notes": ["By their coarse meshes of k-points, the list's energies can be several meV off.", "Learned potentials relaxed some other structures of this formula and put them higher, and DFT didn't calculate them, so one may still be lower.", "Spins are opposed in all of the V–V pairs at 2.75 Å and in all at 3.81 Å. The spins form alternating (110) layers, 2.2 Å apart.", "This is the lowest state found from 14 collinear starts. The list's distances and energies, per V, are from rougher runs with fewer k-points, on one structure close to the final one. With the two compared states relaxed and with the full k-points, this state lies 119 meV per V below parallel spins. The list leaves out further states, from −37 up.", "In its magnetic order, a distortion strains the crystal by up to 0.3%, which is averaged out in the structure that is given."]}}